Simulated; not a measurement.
{"formula": "Zn3O(SO4)2", "space_group": "P2_1/m", "property": "point defect", "of": {"defect": "Li on Zn's site", "site": ["Zn", "2e", 0.3743, 0.25, 0.2572]}, "method": {"name": "DD-RSH-CAM supercell at one k-point, with the atoms held where r²SCAN left them after a search in PBEsol, and corrected for its size", "program": "VASP 6.6.1, with our DFT code for the band gap and the permittivities, and pydefect 0.10.1 for the correction", "known_error": "Four deep acceptors' levels were 0.4 to 1.2 eV deeper than measured."}, "notes": ["Only the nearest neighbours are listed, so longer bonds may be left out.", "In our tests on nine oxides of Zn, Cd or main-group metals, DD-RSH-CAM's gap was always wider than the measured one, by 0.7 eV on average. So this gap may be too wide, and levels may lie nearer one edge or both than is given.", "The remaining notes are on the crystal's structure and ground state.", "The gap in r²SCAN is typically 20 to 30% too narrow, by our tests."], "structure": {"cell": {"a": 7.397, "b": 6.651, "c": 7.934, "beta": 117.83}, "sites": [["Zn", "2a", 0, 0, 0], ["Zn", "2e", 0.1662, 0.25, 0.7778], ["Zn", "2e", 0.3743, 0.25, 0.2572], ["S", "2e", 0.5556, 0.25, 0.7143], ["S", "2e", 0.8489, 0.25, 0.3], ["O", "2e", 0.1301, 0.25, 0.008], ["O", "2e", 0.3983, 0.25, 0.5135], ["O", "2e", 0.4529, 0.25, 0.8351], ["O", "2e", 0.6333, 0.25, 0.2556], ["O", "2e", 0.9775, 0.25, 0.506], ["O", "4f", 0.1085, 0.5698, 0.7869], ["O", "4f", 0.3108, 0.5703, 0.2422]], "relaxed_in": "r²SCAN", "starting_structure": "a measured one from the Crystallography Open Database"}, "values": {"host_band_gap_eV": 8.34, "stable_charges": [0, -1], "further_charges_may_be_stable": true, "transition_levels": [{"charges": "0/-1", "above_valence_band_eV": 2.88, "below_conduction_band_eV": 5.47}]}, "ground_state": {"method": "r²SCAN", "program": "our DFT code", "energy_above_hull_meV_per_atom": 6, "magnetic_order": "none"}, "notes_on_the_results": {"notes": ["Charges from +1 to −1 were calculated, in a supercell of 84 atoms whose images lie 9.9 Å apart. There, at one mean-value k-point, away from Γ, VASP relaxed ten defect structures with PBEsol, and then, with r²SCAN, the best at each charge that the defect held. A relaxation stops, often at its first step in the second functional, once it is predicted to gain under 4 meV more in the first or 8 meV in the second, and that gain is counted. One that runs out of steps may have up to 50 meV left. The size correction (after Kumagai and Oba) uses a static permittivity of 7.2 to 14.0 by axis. Of three sites it is on the one that is lowest at a charge of −1, by 0.06 and 0.35 eV in PBEsol. Its other charges were started only there, and on another site its levels may differ.", "VASP then ran DD-RSH-CAM on three of the defect's structures and on the perfect cell, with the atoms held. Those are the states that were stable in r²SCAN or might become so, and the hybrid hasn't tested any other charge. The valence-band top is the perfect cell's highest level, moved by r²SCAN's step from its k-point to the true top, and the gap of 8.3 eV is DD-RSH-CAM's by our DFT code. DD-RSH-CAM's share of exact exchange falls from 100% at short range to 36% at long range, which is the inverse of the crystal's electronic permittivity, and is half way between at 0.3 Å.", "As the Fermi level rises through the gap, the defect's charge goes from 0 to −1. (0/−1) lies 2.88 eV above the valence-band top and 5.47 eV below the conduction-band bottom. No positive state was found to be stable in the gap (but no starting structure put a second hole into the first one's distortion).", "Counting from the valence-band top, the study from r²SCAN's energies, in HSE06's gap of 5.6 eV, has (0/−1) at 1.32 eV. That puts (0/−1) 4.30 eV below HSE06's conduction-band bottom. That study's energy at a charge of 0 isn't plain r²SCAN's, whose self-interaction tends to spread a carrier. The trapped hole's energy is taken from its orbital, as calculated in the same structure without that carrier.", "At a charge of −1, it has 5 O at 1.88 to 2.23 Å, where Zn had 5 O at 1.92 to 2.17 Å. At a charge of 0, with one unpaired electron and 94% of the atoms' spin on one O, it has 4 O at 1.82 to 2.20 Å, where Zn had 5 O at 1.92 to 2.17 Å (of which 1 O is now 2.65 Å away), and lies 0.4 Å off the site.", "With self-interaction taken out, the study in r²SCAN traps a hole 1.32 eV from the valence-band top, at a charge of 0. Methods can differ by half an eV or more on such a carrier, even on one structure."]}, "run_times": {"this_property": ["Our DFT code, r²SCAN DFPT permittivity and Born charges with their ground state (28 atoms, 36 k-points, further k-points of its own for the field's response): 20 s on 16 vCPUs (AMD EPYC).", "Our DFT code, RPA@r²SCAN dielectric matrix at one q-point with its ground state (28 atoms, 2 k-points, 1,440 empty bands, 150 eV screening cutoff): 44 s on 16 vCPUs (AMD EPYC).", "Our DFT code, DD-RSH-CAM single point (28 atoms, 20 k-points): 1.9 min on 16 vCPUs (AMD EPYC).", "Our DFT code, r²SCAN single point (28 atoms, 36 k-points): 11 s on 4 vCPUs (AMD EPYC).", "Our DFT code, HSE06 single point (28 atoms, 20 k-points): 59 s on 16 vCPUs (AMD EPYC).", "Our DFT code, r²SCAN single point with band energies (28 atoms, 64 k-points, bands at 4 k-points): 9 s on 16 vCPUs (AMD EPYC).", "Our DFT code, r²SCAN DFPT Γ-point phonons, permittivity and Born charges with their ground state (28 atoms, 36 k-points, further k-points of its own for the field's response): 91 s on 16 vCPUs (AMD EPYC).", "pydefect, finite-size charge corrections, 19 runs: 2 to 5 s each on 4 vCPUs (AMD EPYC), summing to 48 s.", "Its runs, timed or not, include those on the perfect crystal, and the semilocal search for the defect's structures."]}}